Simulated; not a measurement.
{"formula": "C10H12S4", "space_group": "P-1", "property": "electric field gradients and quadrupole couplings", "method": {"name": "r²SCAN+rVV10", "program": "dft", "known_error": "In our tests on 74 crystals, 83 quadrupole couplings of various elements lay typically 10% from the measured ones, and within 25% four times in five, though small ones can be far off."}, "notes": ["The gradients are for atoms at rest. Vzz is the tensor's principal value of largest size. A coupling is the size of eQVzz/h, for the isotope's tabulated quadrupole moment Q (Stone, IAEA, INDC(NDS)-0833, 2021). A site's number counts its element's sites in the structure's order.", "Our tests had no ²H. Where water or a CH₃, NH₃ or NH₄ group turns, a measured coupling is an average, and can be far smaller.", "The remaining notes are on the crystal's structure and ground state.", "In a crystal of molecules, the gap in r²SCAN+rVV10 was typically 35 to 45% narrower than by G₀W₀ in our tests."], "caution": "Some of these results are doubtful; see the notes after them.", "structure": {"cell": {"a": 5.963, "b": 6.28, "c": 7.767, "alpha": 107.12, "beta": 100.11, "gamma": 95.57}, "sites": [["C", "2i", 0.0151, 0.1132, 0.0298], ["C", "2i", 0.2671, 0.7652, 0.5774], ["C", "2i", 0.3129, 0.1916, 0.6901], ["C", "2i", 0.3878, 0.0084, 0.1884], ["C", "2i", 0.4097, 0.984, 0.7003], ["H", "2i", 0.2297, 0.7662, 0.4344], ["H", "2i", 0.1413, 0.1862, 0.7224], ["H", "2i", 0.1007, 0.7403, 0.616], ["H", "2i", 0.4191, 0.3471, 0.785], ["H", "2i", 0.3501, 0.6186, 0.5803], ["H", "2i", 0.2915, 0.2012, 0.5496], ["S", "2i", 0.2097, 0.753, 0.0405], ["S", "2i", 0.2774, 0.2568, 0.1726]], "relaxed_in": "r²SCAN+rVV10", "starting_structure": "a measured one from the Crystallography Open Database"}, "values": {"sites": {"C1": {"Vzz_1e21_V_per_m2": 1.74, "asymmetry": 0.32}, "C2": {"Vzz_1e21_V_per_m2": 0.71, "asymmetry": 0.09}, "C3": {"Vzz_1e21_V_per_m2": 0.73, "asymmetry": 0.28}, "C4": {"Vzz_1e21_V_per_m2": 3.11, "asymmetry": 0.22}, "C5": {"Vzz_1e21_V_per_m2": 1.38, "asymmetry": 0.29}, "H1": {"Vzz_1e21_V_per_m2": 2.73, "asymmetry": 0.03, "isotope": "2H", "quadrupole_coupling_size_MHz": 0.189, "highest_NQR_line_MHz": 0.143}, "H2": {"Vzz_1e21_V_per_m2": 2.75, "asymmetry": 0.03, "isotope": "2H", "quadrupole_coupling_size_MHz": 0.19, "highest_NQR_line_MHz": 0.144}, "H3": {"Vzz_1e21_V_per_m2": 2.73, "asymmetry": 0.03, "isotope": "2H", "quadrupole_coupling_size_MHz": 0.189, "highest_NQR_line_MHz": 0.143}, "H4": {"Vzz_1e21_V_per_m2": 2.79, "asymmetry": 0.06, "isotope": "2H", "quadrupole_coupling_size_MHz": 0.193, "highest_NQR_line_MHz": 0.147}, "H5": {"Vzz_1e21_V_per_m2": 2.81, "asymmetry": 0.05, "isotope": "2H", "quadrupole_coupling_size_MHz": 0.194, "highest_NQR_line_MHz": 0.148}, "H6": {"Vzz_1e21_V_per_m2": 2.72, "asymmetry": 0.03, "isotope": "2H", "quadrupole_coupling_size_MHz": 0.188, "highest_NQR_line_MHz": 0.142}, "S1": {"Vzz_1e21_V_per_m2": -23.5, "asymmetry": 0.79, "Vzz_axis": "at 90° to its shortest bond (to C)", "isotope": "33S", "quadrupole_coupling_size_MHz": 39.4, "highest_NQR_line_MHz": 21.6}, "S2": {"Vzz_1e21_V_per_m2": -23.3, "asymmetry": 0.81, "Vzz_axis": "at 89° to its shortest bond (to C)", "isotope": "33S", "quadrupole_coupling_size_MHz": 39.1, "highest_NQR_line_MHz": 21.6}}}, "ground_state": {"method": "r²SCAN+rVV10", "program": "dft", "energy_above_hull_meV_per_atom": 165, "magnetic_order": "none"}, "notes_on_the_results": {"notes": ["By Löwdin's projections, S1's p orbital along the axis of Vzz holds 1.78 electrons, and the two across it 1.13 each on average; S2's p orbital along the axis of Vzz holds 1.78 electrons, and the two across it 1.13 each on average. These counts move charge from anions to cations, so they compare only between sites with like neighbours, and to about 0.03 electron. In our tests such counts followed large changes of a gradient, but not always those of about 10%.", "Where the asymmetry is near 1, Vzz's sign and axis say little.", "The remaining notes are on the crystal's structure and ground state.", "Its volume ends 8% smaller than in the measured structure from which it began. The calculation leaves out thermal and zero-point expansion."]}, "run_times": {"this_property": ["r²SCAN+rVV10 single point with electric field gradients (26 atoms, 160 k-points): 6 s on 16 vCPUs (AMD EPYC).", "r²SCAN+rVV10 single point (26 atoms, 160 k-points): 8 s on 16 vCPUs (AMD EPYC).", "Together these used 3.7 vCPU-minutes."]}}